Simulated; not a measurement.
{"formula": "LaMg2MnN4", "space_group": "Pmn2_1", "property": "refractive index and optical absorption", "method": {"name": "r²SCAN by independent particles, moved to HSE06's gap, without excitons, local fields, phonons or spin–orbit coupling", "program": "dft", "known_error": "We have no test on magnets, and in our tests on 54 other crystals with direct gaps over 1.2 eV, it missed the refractive index measured below the gap by 3% on average."}, "notes": ["The onsets share the error of HSE06's gap. In our tests on 44 magnetic insulators of 3d metals, HSE06 missed the measured gap, mostly an edge of absorption, by 0.7 eV on average, and was usually too wide.", "Coordinates of k are in the reciprocal axes of the conventional cell.", "The remaining notes are on the crystal's structure and ground state.", "r²SCAN can choose the wrong magnetic order, or give one to a crystal that really has none."], "caution": "Some of these results are doubtful; see the notes after them.", "values": {"refractive_index_at_long_wavelengths": 2.55, "electronic_permittivity": 6.52, "refractive_index_at_589_nm": 2.94, "refractive_index_at_589_nm_by_polarisation": {"along a": 2.9, "along b": 2.94, "along c": 2.99}, "birefringence_at_long_wavelengths": 0.06, "birefringence_at_589_nm": 0.093, "abbe_number": null, "onset_of_direct_absorption_at_1_per_μm_eV": 2.14, "onset_above_band_gap_eV": 0.09, "onset_of_direct_absorption_at_10_per_μm_eV": 2.51, "direct_absorption_at_589_nm_per_μm": 0, "efficiency_of_an_ideal_solar_cell_0.5_μm_thick_by_direct_absorption_percent": 18.7}, "structure": {"cell": {"a": 7.055, "b": 5.747, "c": 5.432}, "sites": [["La", "2a", 0, 0.1443, 0], ["Mg", "4b", 0.2438, 0.3415, 0.4888], ["Mn", "2a", 0, 0.8069, 0.482], ["N", "2a", 0, 0.1206, 0.5231], ["N", "2a", 0, 0.7577, 0.1583], ["N", "4b", 0.2037, 0.6779, 0.6128]], "relaxed_in": "r²SCAN", "starting_structure": "a calculated one from the Alexandria database"}, "ground_state": {"method": "r²SCAN", "program": "dft", "energy_above_hull_meV_per_atom": 82, "magnetic_order": "ferromagnetic", "kind_of_order_is_decided_in_this_method": false}, "notes_on_the_results": {"notes": ["Every transition is moved up by 1.12 eV, which makes the least direct gap 2.13 eV, as in HSE06. The band gap in HSE06 is 2.06 eV, and without phonons nothing is absorbed between the two.", "The transition across r²SCAN's least direct gap, at a point near k = (0, 0.23, 0), is weak: its Kane energy 2|p|²/m is 0.15 eV, as a mean over polarisations (0.00 along a, 0.11 along b and 0.34 along c). The first transition at that point whose mean Kane energy is 1 eV or more lies 2.51 eV higher.", "Some polarisation reaches 1 per μm at 2.13 eV, and at 2.27 eV all of them do, a spread of 0.15 eV. By axis, it is first reached at 2.27 eV along a, 2.15 eV along b and 2.13 eV along c.", "Up to 9 eV, the mean ε₂, smoothed by 0.1 eV, has peaks of 4.1 at 3.0 eV, 6.5 at 4.9 eV and 9.1 at 6.6 eV.", "The mean index rises by 0.2929 from 656 to 486 nm, for an Abbe number of 6.6, which doesn't count, since the crystal absorbs at or near those wavelengths.", "Sunlight (AM1.5G) offers 13.3 mA/cm² above the band gap of 2.06 eV, of which a film 500 nm thick on a mirror, with no reflection at its front, absorbs 11.6 by direct transitions. With only the radiative loss of a perfect absorber with that gap, a film's efficiency would be 18.7%. That is as uncertain as the absorption near the edge.", "The shift exceeds the gap that it corrects, so the strength of the absorption near the edge is uncertain. Where that absorption is strong, the index is uncertain too, even at long wavelengths. In a magnet one shift for all transitions is crude, and those within an ion's own shell, which colour many such crystals, are missing. r²SCAN misplaces the f levels of La, so the transitions from or to them are unreliable.", "The remaining notes are on the crystal's structure and ground state.", "The magnetic order is undecided, since the lowest states are too close to rank with confidence.", "The gap depends on the order: in r²SCAN and on the same k-points, another state, with opposed spins and no net moment, has a gap that is 0.18 eV wider.", "Without a U, the gap in r²SCAN of a compound with moments on an open d shell can be several times too narrow."]}, "run_times": {"this_property": ["HSE06 single point with band energies (16 atoms, 36 k-points, bands at 8 k-points, spin-polarised): 53 s on 16 vCPUs (AMD EPYC).", "r²SCAN single point with independent-particle optics (16 atoms, 192 k-points, 96-point k-mesh for the optics, 150 bands, k·p interpolation between the k-points, spin-polarised): 75 s on 16 vCPUs (AMD EPYC).", "r²SCAN single point with independent-particle optics (16 atoms, 192 k-points, 1 k-point for the optics, 55 empty bands, spin-polarised): 55 s on 16 vCPUs (AMD EPYC).", "Together these used 49 vCPU-minutes."]}}